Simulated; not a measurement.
{"formula": "TlSrSeCl", "space_group": "R3m", "property": "relaxed structure and formation energy", "method": {"name": "r²SCAN+rVV10", "program": "our DFT code", "known_error": "On layered crystals in our tests, it missed measured formation enthalpies by 0.08 eV per atom and volumes by 1.9% on average. Its competing phases and elements may have used any of our builds. Put on one zero, their energies agreed within 0.13 meV per atom in nine of ten, but about one magnetic run in fifty ended in another state."}, "notes": ["A learned potential took the relaxation's first steps, and DFT finished it. No distortion of lower symmetry was looked for, except any that an order of spins or orbitals brings, so the crystal may be unstable against one.", "The values with spin–orbit coupling rest on a further run, with no atom moved. All the others leave it out. In our tests on six compounds, our DFT code and VASP differed by 0.01 eV per atom on average in the coupling's effect on the formation energy.", "The hull is built from a list of measured and predicted phases of these elements, in the same method. Most of those were relaxed by a learned potential and then loosely by DFT, which in a few left the potential's cell as it was.", "Without spin–orbit coupling, which lowers free atoms of Tl, Pb, Bi and Po, the cohesive energy is too high.", "Our list of phases has no other structure of this formula, so none was compared.", "Without spin–orbit coupling, the gap in r²SCAN+rVV10 of a halide of Tl or Pb is typically about 10% too narrow.", "With spin–orbit coupling a gap in r²SCAN+rVV10 is usually too narrow, so it needn't be nearer the real one than the gap without."], "values": {"formation_energy_eV_per_atom": -1.809, "energy_above_hull_meV_per_atom": 47, "cohesive_energy_eV_per_atom": 3.89, "band_gap_eV": 2.82, "gap_is_direct": true, "least_direct_gap_eV": 2.82, "density_g_per_cm3": 5.27, "volume_Å3_per_atom": 32.04, "magnetic_order": "none", "formation_energy_with_spin_orbit_eV_per_atom": -1.776, "band_gap_with_spin_orbit_eV": 2.66, "least_direct_gap_with_spin_orbit_eV": 2.66, "dimensions_of_bonding": 2, "is_polar": true, "nearest_neighbours_Å": {"Sr–Cl": 2.94, "Sr–Se": 3.05, "Tl–Se": 3.1}, "neighbours": {"Tl": "3 Se at 3.10 Å [TlSe₃ trigonal pyramid]", "Sr": "3 Cl at 2.94 Å and 3 Se at 3.05 Å [SrCl₃Se₃ octahedron, angles 87 to 96°]", "Se": "3 Sr at 3.05 Å and 3 Tl at 3.10 Å", "Cl": "3 Sr at 2.94 Å"}, "lowest_mixture_of_other_formulas": [{"formula": "SrCl2", "space_group": "Pnma", "share_of_atoms": 0.375, "formation_energy_eV_per_atom": -2.932, "structure_is_by_analogy": true}, {"formula": "Tl2Se", "space_group": "P31m", "share_of_atoms": 0.375, "formation_energy_eV_per_atom": -0.424, "structure_is_by_analogy": true}, {"formula": "SrSe", "space_group": "Fm-3m", "share_of_atoms": 0.25, "formation_energy_eV_per_atom": -2.388, "structure_is_from": "the Materials Project"}], "energy_above_that_mixture_meV_per_atom": 47}, "structure": {"cell": {"a": 4.361, "c": 23.339}, "sites": [["Tl", "3a", 0, 0, 0], ["Sr", "3a", 0, 0, 0.1821], ["Se", "3a", 0, 0, 0.5895], ["Cl", "3a", 0, 0, 0.7833]], "relaxed_in": "r²SCAN+rVV10", "before_relaxation": {"source": "a calculated one from the Alexandria database", "space_group": "R3m", "cell": {"a": 4.431, "c": 24.524}, "sites": [["Tl", "3a", 0, 0, 0], ["Sr", "3a", 0, 0, 0.1889], ["Se", "3a", 0, 0, 0.5931], ["Cl", "3a", 0, 0, 0.7937]]}}, "notes_on_the_results": {"notes": ["Through its 3 Se, Tl shares edges with 3 Sr, and corners with 6 Tl (Tl–Se–Tl 90°) and 3 Sr. Through its 3 Se and 3 Cl, Sr shares edges with 3 Tl and 6 Sr, and corners with 3 Tl.", "The strongest bonds, judged by their lengths, form layers, and the shortest contact between those is Tl–Cl at 3.71 Å.", "The formation energy is relative to hcp Tl, fcc Sr (ferromagnetic in r²SCAN+rVV10, unlike the real metal; the moments lower that metal by about 8 meV per Sr atom), trigonal Se and Cl₂ molecules.", "The SrCl₂ in the mixture lies 9 meV per atom below a measured form, which is in space group Fm-3m (COD 1541509).", "No moments survive from a start with parallel spins.", "The band gap is direct, at the zone-boundary point k = (0, 0, 1.5). Here k is in the reciprocal axes of the conventional cell."]}, "run_times": {"relaxation_and_ground_state": ["The learned potential PET-MAD, first guess at the structure, which DFT may not use (4 atoms): 10 s on 4 vCPUs (AMD EPYC).", "Our DFT code, r²SCAN+rVV10 single point, 2 runs (4 atoms): 4 s (49 k-points) and 5 s (81 k-points, spin-polarised) on 4 vCPUs (AMD EPYC).", "Our DFT code, r²SCAN+rVV10 relaxation, 2 runs (4 atoms): 7 s (81 k-points, 7 steps) and 9 s (338 k-points, 3 steps) on 4 vCPUs (AMD EPYC).", "Our DFT code, r²SCAN+rVV10 single point with band energies, 2 runs (4 atoms, 81 k-points): 3 s (bands at 3 k-points) and 6 s (bands at 50 k-points) on 4 vCPUs (AMD EPYC).", "Our DFT code, r²SCAN+rVV10+SOC single point with band energies (4 atoms, 49 k-points, bands at 8 k-points): 6 s on 4 vCPUs (AMD EPYC).", "Our DFT code, r²SCAN+rVV10+SOC single point with band energies (4 atoms, 49 k-points, with a search for the band edges over many further k-points): 9 s on 16 vCPUs (Intel Xeon).", "Together these used 5.7 vCPU-minutes."]}}